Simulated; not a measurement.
{"formula": "CuGa2Se3S", "space_group": "P1", "property": "orbital make-up of the electronic states", "method": {"name": "r²SCAN, with Löwdin's projections of the states", "program": "our DFT code", "known_error": "In our tests on 61 crystals, our DFT code and VASP agreed within 0.05 eV on a centre and 1 point on a share nine times in ten, but another choice of orbitals often changes a share by 10 to 60% of itself, and typically moves a centre by 0.1 eV, or by 0.3 for an early metal's d and 0.7 for a metal's p."}, "notes": ["Our DFT code projects the states on free atoms' orbitals, made orthogonal by Löwdin's method, and our own script averages over energy, so counts and shares are approximate."], "caution": "The crystal's structure or ground state is in some doubt; see the notes after the results.", "structure": {"cell": {"a": 5.392, "b": 5.442, "c": 6.544, "alpha": 65.7, "beta": 66.46, "gamma": 89.59}, "sites": [["Cu", "1a", 0, 0, 0], ["Ga", "1a", 0.5161, 0.4889, 0.9956], ["Ga", "1a", 0.7598, 0.2405, 0.4863], ["Se", "1a", 0.1405, 0.6268, 0.2567], ["Se", "1a", 0.3732, 0.3842, 0.7294], ["Se", "1a", 0.9122, 0.8587, 0.7307], ["S", "1a", 0.6324, 0.1139, 0.2434]], "relaxed_in": "r²SCAN", "starting_structure": "a calculated one from the Open Quantum Materials Database"}, "values": {"filled_shells": null, "shares_at_the_fermi_level_percent": null}, "ground_state": {"method": "r²SCAN", "program": "our DFT code", "energy_above_hull_meV_per_atom": 63, "magnetic_order": "ferromagnetic", "kind_of_order_is_decided_in_this_method": false}, "notes_on_the_results": {"notes": ["A run for this analysis departs from the ground state's: a moment differs by 0.18 μB. So one of the two isn't converged, or they are in different states. For that reason its figures, which follow, don't count as the crystal's values. Filled states per atom, of the shells that this analysis covers, with their centre, and in brackets their mean energies around the 10% and the 90% mark: Cu 3d, 9.6 electrons at −2.01 eV (−3.33 to −0.51); Ga 4s, 1.0 electrons at −7.28 eV (−13.49 to −3.87); Ga 4p, 1.7 electrons at −5.78 eV (−13.03 to −1.44); Se 4p, 4.5 electrons at −2.60 eV (−5.44 to −0.42); S 3p, 4.6 electrons at −2.98 eV (−5.88 to −0.63). Energies are from the Fermi level, and states are counted down to −12 eV, or −17 for Ga 4s, Ga 4p, Se 4p and S 3p. A shell may have gaps between its marks, and a little weight in a distant band can pull either one far out.", "A run for this analysis departs from the ground state's: a moment differs by 0.18 μB. So one of the two isn't converged, or they are in different states. For that reason its figures, which follow, don't count as the crystal's values. States at the Fermi level, per eV and per atom of each element: Cu 3d 1.313, Ga 4s 0.014, Ga 4p 0.062, Se 4p 1.034 and S 3p 0.619. So the states there are 25% Cu 3d, 1% Ga 4s, 2% Ga 4p, 58% Se 4p, 12% S 3p and 3% in other orbitals. All the states, of both spins, per eV and atom: 0.765 at the Fermi level. Below it they average 0.951 over 0.3 eV and 0.785 over 1.5 eV, and above it 0.452 and 0.096. Within 1.5 eV of the Fermi level, and averaged over about 0.1 eV, that density is highest (0.99) at −0.10 eV. It is lowest (0.000) at +1.40 eV.", "The remaining notes are on the crystal's structure and ground state.", "The magnetic order is undecided, since the lowest states are too close to rank with confidence. DFT often gives a metal weak moments that the real one lacks, so this one's may not be real."]}, "run_times": {"this_property": ["Our DFT code, r²SCAN single point with density of states, 3 runs (7 atoms, 2,352-point k-mesh for the density of states, spin-polarised): from 4.3 min (392 k-points) to 12 min (1,210 k-points) on 16 vCPUs (AMD EPYC), summing to 27 min."]}}